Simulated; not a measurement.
{"formula": "As", "space_group": "R-3m", "property": "relaxed structure and ground state", "method": {"name": "BLYP", "program": "dft", "in_general": "The crystal is relaxed with density functional theory in a plane-wave PAW code, using BLYP, a GGA functional, with spin. DFT starts from a learned potential's guess (PET-MAD or PET-OMat) where that lies near the starting structure, and from the starting structure too where the guess goes far. A few collinear magnetic orders are tried wherever a moment survives, and the relaxation keeps the starting symmetry unless such an order lowers it. All this is at 0 K, for perfectly ordered crystals, without zero-point energy, spin–orbit coupling, a Hubbard U or long-range dispersion forces."}, "notes": ["Formation energy: 0.000 eV per atom, from grey As (space group R-3m)."], "caution": "Some of these results are doubtful; see the notes after them.", "structure": {"cell": {"a": 3.705, "c": 30.11}, "sites": [["As", "6c", 0, 0, 0.1897]], "relaxed_in": "BLYP", "starting_structure": "a measured one from the Crystallography Open Database", "before_relaxation": {"space_group": "R-3m", "cell": {"a": 3.76, "c": 10.547}, "sites": [["As", "6c", 0, 0, 0.2271]]}}, "values": {"volume_Å3_per_atom": 59.67, "density_g_per_cm3": 2.08, "formation_energy_eV_per_atom": 0.0, "band_gap_eV": 1.67, "least_direct_gap_eV": 1.67, "magnetic_order": "none"}, "measured": ["The calculation began from the structure of COD 9009652 (Schiferl and Barrett, Journal of Applied Crystallography, 1969, doi:10.1107/S0021889869006443)."], "notes_on_the_results": {"notes": ["Relaxed As: space group R-3m, 2 atoms in the primitive cell, 59.67 Å³ per atom, 2.08 g/cm³", "Neighbours: As has 3 As at 2.55 Å.", "The strongest bonds, judged by their lengths, form layers.", "DFT ends in this structure both from the starting structure and from a learned potential's guess.", "Magnetism: no moments survive from a start with parallel spins.", "Band gap (BLYP): 1.67 eV, direct, at the zone-boundary point k = (0, 0, 1.5). The valence bands are as high at Γ, to within 0.01 eV. Here k is in the reciprocal axes of the conventional cell."], "on_the_method": {"caveats": ["Its layers, chains or molecules are all but unbound in this functional, so its volume probably depends on where the relaxation stopped."]}}, "run_times": {"this_calculation": ["BLYP single point, 2 runs (2 atoms, spin-polarised): 2 s (6×6×6 k-mesh) and 3 s (196 k-points) on 4 vCPUs.", "BLYP relaxation, unconverged (2 atoms, 2,048 k-points, 30 steps): 3.1 min on 4 vCPUs (Intel Xeon).", "BLYP relaxation, 9 runs (2 atoms): from 1 s (64 k-points, 3 steps) to 63 s (800 k-points, 29 steps) on 4 vCPUs, summing to 2.6 min.", "BLYP single point with band energies, 2 runs (2 atoms, 100 k-points): 2 s (bands at 81 k-points) and 4 s (bands at 43 k-points) on 4 vCPUs.", "Together these used 24 vCPU-minutes."]}}